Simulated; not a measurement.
{"title": "On amorphous AlF₃, AlH(CH₃)₂ hands one H to one Al atom, and leaves with one of the surface's halogen atoms", "sort": "barrier of a ligand exchange", "process": "A model of a step in thermal atomic layer etching. Materials and reagents are varied systematically, so this pair needn't be a known or workable etch.", "equation": "F* + AlH(CH₃)₂ → H* + AlF(CH₃)₂", "notation": "A star marks what is bound to the surface. Each gas is the one written molecule, though some would condense or form dimers, as those of Al and Ga do strongly.", "surface": "amorphous AlF₃. The reacting atom is one of the top Al atoms, chosen for its low coordination. It starts with 5 F as neighbours, of which 1 F is terminal. Only paths that hand the ligand to that atom were searched.", "series": [{"series": "On fluorides and fluorinated surfaces, AlH(CH₃)₂ hands one H to a metal atom, and leaves with one of the surface's halogen atoms", "what_changes": "the surface", "here": "amorphous AlF₃"}, {"series": "On surfaces of AlF₃, AlH(CH₃)₂ hands one H to a metal atom, and leaves with one of the surface's halogen atoms", "what_changes": "the face or the site", "here": "amorphous AlF₃"}, {"series": "On amorphous AlF₃, Al(CH₃)₂L hands one L to one Al atom, and leaves with one of the surface's halogen atoms", "what_changes": "the ligand L", "here": "H"}], "method": {"slab": "The slab is the lowest of 16 melts that were quenched within about 25 ps by the learned potential PET-MAD with D3(BJ). Both its sides were relaxed in r²SCAN+rVV10 before its lowest atoms were held. For this record DFT relaxed all but the 46 held atoms of the slab's 104 (Al₂₆F₇₈), in a periodic cell of 11.80 by 11.80 Å at 90° (1.39 nm²) that is 27.5 Å high.", "dft": "Plane-wave PAW DFT in our DFT code, with a cutoff of 570 eV (around which the plane waves fade out), the Γ point alone, Gaussian smearing of 0.02 eV and a dipole correction. Each gas is one molecule in a box, at the same cutoff. Structures were converged on r²SCAN+rVV10's own forces, to 0.03 eV/Å unless a doubt says otherwise, by our optimiser, in which a learned potential only chooses the next point. Each energy is then a single point with a search for lower electronic states, magnetic ones included. The values in HSE06-D3(BJ), rev-vdW-DF2, RPBE and ωB97M-V are such single points on r²SCAN+rVV10's structures, and not those methods' own minima or saddles. RPBE has no dispersion term, so can put a state that dispersion binds, as it does a large adsorbed molecule, far too high. VASP 6.6.1 repeated r²SCAN+rVV10's single points, with its own PAW datasets and a cutoff of 600 eV.", "search": "Paths were searched with the potential PET-MAD (PET-MAD-S 1.6, learned from r²SCAN without spin), with D3(BJ) added. From 15 choices of reacting atoms it relaxed 263 poses with the bonds half made, tried to climb from 43 of them to saddles, and drove the bonds from 20 other starts, and found 21 paths, repeats included. The choices were of these sorts: Al goes to a terminal F of the same Al atom; Al goes to a bridging F of the same Al atom; Al goes to a bridging F that isn't bonded to that Al atom. 3 of the lowest paths were then tried in DFT. The record gives one that runs downhill from the gas if there is one, and otherwise the lowest, preferring those without side reactions. Each saddle has a negative curvature in DFT, and was followed down on both sides. A lower path, or another reaction altogether, may exist. Any barrier between the gas and the path's start wasn't searched for in DFT. Where a path's products lie above its saddle, it was ranked mostly by their energy in the potential. The potential also searched for deeper bound states, from about 30 starts in which the ligand had already passed.", "zero_point_terms": "They are harmonic, from the vibrations of 16 atoms at and around the reacting bonds, with all the others held.", "warnings": "The optimiser's points go through the program's interface for dynamics, which can warn of a trajectory's energy whenever the search jumps to an unrelated structure. A real change of electronic state at a given structure shows against its single point, and is then listed as a doubt."}, "known_errors": ["This sort missed our check against the temperatures at which chlorosilanes begin to exchange Cl for F on fluoride powders, which tests only an order. Over 14 cases, the path's highest point over the free reagent in r²SCAN+rVV10 put 16 of 22 like pairs (73%) in the measured order, where the mark was 75% and chance gives 50%. No other reagent or sort of surface was tested. Si(CH₃)₄, which doesn't react, lay above SiCl₄ on 5 of the 5 fluorides that have both values, where the mark was 5 of 6. No single step's measured barrier was found.", "A search with twice the effort and another seed led DFT to a highest saddle or a product over 0.1 eV lower in 8 of 28 repeated cases (by up to 1.19 eV), and to another sort of outcome in 3. On bare oxides alone, it found a lower one in 4 of 7. A finer k-mesh changed 14 cases' energies by 0.003 eV on average (0.4% of their mean size), and by at most 0.01.", "Molecules and crystals passed our check of the changes between like cases, against measured or tabulated enthalpies, which include the vibrations that these energies lack. r²SCAN+rVV10's mean errors, with their shares of the enthalpies' mean size, were 0.17 eV (5%) for 19 sublimations of halides, 0.10 eV (9%) for 13 gaseous dimers and adducts, 0.31 eV (33%) for 9 gas reactions that each exchange two to four F for Cl (half of it from InF₃ alone) and 0.33 eV (35%) for 4 reactions that form gaseous acetylacetonates. In the first two groups its values mostly lie above the enthalpies. On r²SCAN+rVV10's structures the four shares were 4, 8, 50 and 52% in HSE06-D3(BJ); 11, 10, 39 and 46% in rev-vdW-DF2; 43, 42, 41 and 53% in RPBE; 4, 5, 35 and 24% in ωB97M-V.", "Energies are electronic ones, extrapolated to no smearing, with no zero-point, thermal or entropy terms and no spin–orbit coupling. They hold for this slab and coverage, and the slab's size wasn't varied for this case."], "doubts": ["An amorphous surface has many unlike sites, and this is one site of one small model.", "Some of these results are doubtful; see the notes after them."], "reacting_bonds": {"site_and_mechanism": "Al goes to a terminal F of the same Al atom", "bonds_to_form": ["H106–Al17", "Al105–F99"], "bonds_to_break": ["Al105–H106"], "bonds_free_to_break_or_stay": ["F99–Al17"]}, "outcome": "One saddle was found on the path. This path's largest rise is from the adsorbed complex to the products apart. Off this path, a larger rise is the leaving molecule's desorption (with any later settling of the surface), after the exchange, from the most strongly bound state that a separate search found.", "values": [{"quantity": "barrier", "definition": "The energy of the saddle less that of the adsorbed complex. The path itself starts 0.51 eV above the latter, and no barrier between those two was calculated.", "eV": {"r²SCAN+rVV10": 0.97, "HSE06-D3(BJ)": 0.98, "rev-vdW-DF2": 0.84, "RPBE": 0.74, "ωB97M-V": 0.87, "r²SCAN+rVV10 in VASP": 0.99}, "agreement": "The slab's 4 methods with dispersion span 0.14 eV, or 14% of r²SCAN+rVV10's value.", "zero_point_term_to_add_eV": {"r²SCAN+rVV10": -0.05}}, {"quantity": "saddle's energy from the gas", "definition": "The energy of the saddle less that of the reactants apart. It's negative where the saddle lies below the gas's level.", "eV": {"r²SCAN+rVV10": -1.03, "HSE06-D3(BJ)": -0.93, "rev-vdW-DF2": -0.9, "RPBE": -0.29, "ωB97M-V": -1.03, "r²SCAN+rVV10 in VASP": -1.04}, "agreement": "The slab's 4 methods with dispersion agree on the sign, and span 0.13 eV, or 13% of r²SCAN+rVV10's value. RPBE, without dispersion, has the same sign as r²SCAN+rVV10.", "zero_point_term_to_add_eV": {"r²SCAN+rVV10": 0.07}}, {"quantity": "reverse barrier", "definition": "The energy of the saddle less that of the path's end.", "eV": {"r²SCAN+rVV10": 0.42, "HSE06-D3(BJ)": 0.49, "rev-vdW-DF2": 0.43, "RPBE": 0.51, "ωB97M-V": 0.41, "r²SCAN+rVV10 in VASP": 0.42}, "agreement": "The slab's 4 methods with dispersion span 0.08 eV, or 19% of r²SCAN+rVV10's value.", "zero_point_term_to_add_eV": {"r²SCAN+rVV10": -0.01}}, {"quantity": "largest rise", "definition": "Each method's own largest rise from one state to a later one, between the reactants and the products, among the path's states that it calculated. In r²SCAN+rVV10 it's from the adsorbed complex to the products apart.", "eV": {"r²SCAN+rVV10": 1.86, "HSE06-D3(BJ)": 1.75, "rev-vdW-DF2": 1.51, "RPBE": 0.8, "ωB97M-V": 1.72, "r²SCAN+rVV10 in VASP": 1.88}, "agreement": "The slab's 4 methods with dispersion span 0.35 eV, or 19% of r²SCAN+rVV10's value.", "zero_point_term_to_add_eV": {"r²SCAN+rVV10": -0.09}}, {"quantity": "adsorption energy", "definition": "The energy of the adsorbed complex less that of the reactants apart. It's negative where the gas binds. That state is a chemically bound adduct, with Al105–F31 formed. Only places near the reacting sites were searched.", "eV": {"r²SCAN+rVV10": -2.0, "HSE06-D3(BJ)": -1.92, "rev-vdW-DF2": -1.74, "RPBE": -1.03, "ωB97M-V": -1.9, "r²SCAN+rVV10 in VASP": -2.03}, "agreement": "The slab's 4 methods with dispersion agree on the sign, and span 0.26 eV, or 13% of r²SCAN+rVV10's value. RPBE, without dispersion, has the same sign as r²SCAN+rVV10.", "zero_point_term_to_add_eV": {"r²SCAN+rVV10": 0.11}}, {"quantity": "reaction energy", "definition": "The energy of the products apart less that of the reactants apart. It's negative where the step releases energy. The surface after was relaxed from this path's end, and may not be in its lowest form.", "eV": {"r²SCAN+rVV10": -0.14, "HSE06-D3(BJ)": -0.17, "rev-vdW-DF2": -0.22, "RPBE": -0.24, "ωB97M-V": -0.18, "r²SCAN+rVV10 in VASP": -0.15}, "agreement": "The slab's 4 methods with dispersion agree on the sign, and span 0.08 eV, or 57% of r²SCAN+rVV10's value. RPBE, without dispersion, has the same sign as r²SCAN+rVV10.", "zero_point_term_to_add_eV": {"r²SCAN+rVV10": 0.02}}, {"quantity": "reaction energy before anything leaves", "definition": "The energy of the path's end less that of the reactants apart.", "eV": {"r²SCAN+rVV10": -1.46, "HSE06-D3(BJ)": -1.42, "rev-vdW-DF2": -1.33, "RPBE": -0.8, "ωB97M-V": -1.44, "r²SCAN+rVV10 in VASP": -1.46}, "agreement": "The slab's 4 methods with dispersion agree on the sign, and span 0.13 eV, or 9% of r²SCAN+rVV10's value. RPBE, without dispersion, has the same sign as r²SCAN+rVV10.", "zero_point_term_to_add_eV": {"r²SCAN+rVV10": 0.08}}, {"quantity": "desorption energy of what leaves", "definition": "The energy of the products apart less that of the path's end. It includes the surface's relaxation afterwards, and no barrier to it was searched for.", "eV": {"r²SCAN+rVV10": 1.32, "HSE06-D3(BJ)": 1.26, "rev-vdW-DF2": 1.11, "RPBE": 0.57, "ωB97M-V": 1.26, "r²SCAN+rVV10 in VASP": 1.32}, "agreement": "The slab's 4 methods with dispersion agree on the sign, and span 0.21 eV, or 16% of r²SCAN+rVV10's value. RPBE, without dispersion, has the same sign as r²SCAN+rVV10.", "zero_point_term_to_add_eV": {"r²SCAN+rVV10": -0.05}}, {"quantity": "energy of the deepest bound state that a separate search found", "definition": "From the reactants apart. The potential proposed it, and DFT relaxed it. The way into it wasn't calculated. In it the exchange is done, and the molecule that is to leave is still adsorbed. It has the bonds Al17–F99 1.80, Al17–H106 1.55, F95–Al105 1.82, F99–Al105 1.81, Al105–C107 1.94 and Al105–C111 1.93 Å.", "eV": {"r²SCAN+rVV10": -2.21, "HSE06-D3(BJ)": -2.22, "rev-vdW-DF2": -2.07, "RPBE": -1.52, "ωB97M-V": -2.19, "r²SCAN+rVV10 in VASP": -2.23}, "agreement": "The slab's 4 methods with dispersion agree on the sign, and span 0.15 eV, or 7% of r²SCAN+rVV10's value. RPBE, without dispersion, has the same sign as r²SCAN+rVV10."}, {"quantity": "rise from that state", "definition": "The energy of the leaving gas and the surface after the step, less that state's. It is the leaving molecule's desorption (with any later settling of the surface), after the exchange, from the most strongly bound state that a separate search found. It matters only if the molecule reaches that state. The other values count from the path's own states.", "eV": {"r²SCAN+rVV10": 2.07, "HSE06-D3(BJ)": 2.06, "rev-vdW-DF2": 1.85, "RPBE": 1.28, "ωB97M-V": 2.01, "r²SCAN+rVV10 in VASP": 2.08}, "agreement": "The slab's 4 methods with dispersion span 0.22 eV, or 11% of r²SCAN+rVV10's value."}], "rate_constants": {"about": "log₁₀ of rates in s⁻¹ over one saddle at one site, by harmonic transition-state theory. Each takes its method's energies, and r²SCAN+rVV10's quantum vibrations of the atoms that the zero-point terms cover, with those under 50 cm⁻¹ raised to that. The spread is that of the methods with dispersion. It isn't the whole error, since tunnelling, other paths, anharmonic motion and the other atoms' entropy are left out. None is given where a barrier is too low for the theory, or from a molecule that the method binds by under 3kT. They haven't been checked against measurements, and aren't rates of growth or etching.", "tables": [{"of": "From the adsorbed complex over the saddle. The molecule can desorb instead, so this doesn't rank gases by how readily they react. The products lie above this saddle, so the whole step can be far slower.", "rates": [{"celsius": 150, "log10_per_second": {"r²SCAN+rVV10": 1.8, "HSE06-D3(BJ)": 1.6, "rev-vdW-DF2": 3.4, "RPBE": 4.5, "ωB97M-V": 3.0}, "spread_in_decades": 1.8}, {"celsius": 250, "log10_per_second": {"r²SCAN+rVV10": 3.9, "HSE06-D3(BJ)": 3.8, "rev-vdW-DF2": 5.2, "RPBE": 6.1, "ωB97M-V": 4.9}, "spread_in_decades": 1.4}, {"celsius": 350, "log10_per_second": {"r²SCAN+rVV10": 5.4, "HSE06-D3(BJ)": 5.3, "rev-vdW-DF2": 6.5, "RPBE": 7.3, "ωB97M-V": 6.2}, "spread_in_decades": 1.2}]}, {"of": "Backwards from the path's end over the saddle. The molecule can desorb instead, so this doesn't rank gases by how readily they react.", "rates": [{"celsius": 150, "log10_per_second": {"r²SCAN+rVV10": 8.0, "HSE06-D3(BJ)": 7.2, "rev-vdW-DF2": 7.9, "RPBE": 6.9, "ωB97M-V": 8.1}, "spread_in_decades": 0.9}, {"celsius": 250, "log10_per_second": {"r²SCAN+rVV10": 8.9, "HSE06-D3(BJ)": 8.3, "rev-vdW-DF2": 8.9, "RPBE": 8.1, "ωB97M-V": 9.1}, "spread_in_decades": 0.8}, {"celsius": 350, "log10_per_second": {"r²SCAN+rVV10": 9.6, "HSE06-D3(BJ)": 9.1, "rev-vdW-DF2": 9.5, "RPBE": 8.9, "ωB97M-V": 9.7}, "spread_in_decades": 0.6}]}]}, "notes": ["The bond Al105–F99 is already made at the path's start, so the reagent is chemically bound there, and any barrier to that bond's forming is unknown."], "states": {"about": "All of these are r²SCAN+rVV10's, unless a key names another method. An atom's number is its place in the cell, and a bonded neighbour is any atom within about 1.3 times the sum of the covalent radii, which at a saddle can be a mere contact. Energies count from the surface before the step, with any arriving gas far away. An imaginary wavenumber is from DFT's curvature along a direction that the optimiser's model gave, so its size is a lower limit. Stiff vibrations are the harmonic ones above 1300 cm⁻¹, of the atoms around the reacting bonds alone. A slab's gap and edges are those of the whole thin slab at its k-points, surface states and underside included, so they aren't the material's own. Where a molecule has no bound empty level, its LUMO is a state of its box. The dipole is the whole cell's, and is positive where its positive end is on top.", "in_order": [{"state": "the surface before the step", "is": "a minimum", "lengths_Å": {"F99–Al17": 1.64}, "bonded_neighbours_Å": {"Al17": "F99 1.64, F79 1.80, F37 1.80, F102 1.83, F95 1.86", "F99": "Al17 1.64"}, "bader_charges_e": {"Al17": 2.64, "F99": -0.86}, "gap_eV": {"r²SCAN+rVV10": 6.56, "HSE06-D3(BJ)": 7.94}, "band_edges_from_the_vacuum_eV": {"r²SCAN+rVV10": {"highest_filled": -9.36, "lowest_empty": -2.8}, "HSE06-D3(BJ)": {"highest_filled": -10.57, "lowest_empty": -2.63}}, "dipole_e_Å": 0.62}, {"state": "the arriving gas", "is": "a molecule of AlC₂H₇", "lengths_Å": {"Al105–H106": 1.59}, "bonded_neighbours_Å": {"Al105": "H106 1.59, C111 1.95, C107 1.95", "H106": "Al105 1.59"}, "bader_charges_e": {"Al105": 2.32, "H106": -0.77}, "homo_lumo_gap_eV": {"r²SCAN+rVV10": 5.52, "HSE06-D3(BJ)": 6.16}}, {"state": "the adsorbed complex", "is": "a minimum off the path, the lowest that was found with the gas whole, which may lie at another site", "energy_eV": -2.0, "lengths_Å": {"Al105–H106": 1.73, "Al105–F31": 1.9, "H106–Al19": 1.7}, "bonded_neighbours_Å": {"Al19": "H106 1.70, F40 1.79, F27 1.80, F71 1.80, F58 1.81, F74 1.87", "F31": "Al16 1.75, Al105 1.90", "Al105": "H106 1.73, F31 1.90, C107 1.93, C111 1.94", "H106": "Al19 1.70, Al105 1.73"}, "bader_charges_e": {"Al19": 2.62, "F31": -0.91, "Al105": 2.4, "H106": -0.8, "sum over the atoms from the gas": 0.11}, "gap_eV": {"r²SCAN+rVV10": 4.9, "HSE06-D3(BJ)": 5.73}, "dipole_e_Å": 1.12, "other_bonds_since_the_reactants": "Al19–H106 and F31–Al105 formed"}, {"state": "the path's start", "is": "a minimum", "energy_eV": -1.49, "lengths_Å": {"H106–Al17": 1.71, "Al105–F99": 1.83, "Al105–H106": 1.74, "F99–Al17": 1.82}}, {"state": "the saddle", "is": "a saddle", "energy_eV": -1.03, "lengths_Å": {"H106–Al17": 1.61, "Al105–F99": 1.76, "Al105–H106": 2.46, "F99–Al17": 1.93}, "angles_deg": {"Al105–H106–Al17": 94, "F99–Al17–H106": 82, "H106–Al105–F99": 64, "Al17–F99–Al105": 111}, "imaginary_wavenumber_per_cm": 128, "bonded_neighbours_Å": {"Al17": "H106 1.61, F79 1.82, F37 1.82, F99 1.93, F102 1.94, F95 2.00", "F99": "Al105 1.76, Al17 1.93", "Al105": "F99 1.76, C107 1.93, C111 1.93", "H106": "Al17 1.61"}, "bader_charges_e": {"Al17": 2.59, "F99": -0.93, "Al105": 2.41, "H106": -0.75}, "gap_eV": {"r²SCAN+rVV10": 5.04, "HSE06-D3(BJ)": 5.86}, "dipole_e_Å": 1.27}, {"state": "the path's end", "is": "a minimum", "energy_eV": -1.46, "lengths_Å": {"H106–Al17": 1.56, "Al105–F99": 1.8, "Al105–H106": 3.54, "F99–Al17": 1.85}, "bonded_neighbours_Å": {"Al17": "H106 1.56, F79 1.82, F99 1.85, F37 1.86, F102 1.86", "F99": "Al105 1.80, Al17 1.85", "Al105": "F99 1.80, F31 1.89, C107 1.93, C111 1.94", "H106": "Al17 1.56"}, "bader_charges_e": {"Al17": 2.56, "F99": -0.93, "Al105": 2.46, "H106": -0.72}, "gap_eV": {"r²SCAN+rVV10": 4.87, "HSE06-D3(BJ)": 5.71}, "dipole_e_Å": 1.21, "other_bonds_since_the_reactants": "F31–Al105 formed, and Al17–F95 parted"}, {"state": "the surface after the step", "is": "a minimum", "lengths_Å": {"H106–Al17": 1.55}, "stiff_vibrations_per_cm": [2041], "bonded_neighbours_Å": {"Al17": "H106 1.55, F79 1.81, F37 1.82, F102 1.86, F95 1.88", "H106": "Al17 1.55"}, "bader_charges_e": {"Al17": 2.55, "H106": -0.73}, "gap_eV": {"r²SCAN+rVV10": 6.08, "HSE06-D3(BJ)": 6.94}, "band_edges_from_the_vacuum_eV": {"r²SCAN+rVV10": {"highest_filled": -8.6, "lowest_empty": -2.52}, "HSE06-D3(BJ)": {"highest_filled": -9.28, "lowest_empty": -2.33}}, "dipole_e_Å": 0.83}, {"state": "the leaving gas", "is": "a molecule of AlC₂H₆F", "lengths_Å": {"Al105–F99": 1.66}, "bonded_neighbours_Å": {"F99": "Al105 1.66", "Al105": "F99 1.66, C107 1.94, C111 1.94"}, "bader_charges_e": {"F99": -0.89, "Al105": 2.41}, "homo_lumo_gap_eV": {"r²SCAN+rVV10": 6.15, "HSE06-D3(BJ)": 6.69}}]}, "structures": {"about": "Positions in Å of the reacting groups and the atoms that hold them, with the vacuum along +z. The minima and saddles are r²SCAN+rVV10's. The slab is periodic in its plane, so two bonded atoms may be printed a cell apart.", "the path's start": "Al17 8.92 16.86 15.08; F31 12.07 13.10 16.09; F37 7.14 16.91 14.80; F79 10.70 17.01 14.86; F95 8.95 18.77 14.78; F99 8.94 15.25 15.94; F102 8.97 15.79 13.52; Al105 9.02 15.93 17.64; H106 8.90 17.40 16.70; C107 7.33 15.63 18.54; H108 6.48 15.84 17.89; H109 7.23 14.60 18.87; H110 7.23 16.26 19.42; C111 10.83 15.75 18.33; H112 11.50 15.34 17.57; H113 11.24 16.72 18.64; H114 10.87 15.09 19.20", "the saddle": "Al17 8.95 16.78 15.15; F31 11.84 13.13 16.07; F37 7.16 16.84 14.80; F79 10.72 17.01 14.81; F95 8.96 18.75 14.79; F99 9.31 14.98 15.71; F102 8.97 15.80 13.48; Al105 10.21 14.95 17.22; H106 8.98 17.03 16.75; C107 9.24 13.88 18.49; H108 8.31 14.37 18.79; H109 8.97 12.91 18.06; H110 9.82 13.68 19.40; C111 11.90 15.88 17.38; H112 12.44 15.90 16.44; H113 11.78 16.91 17.71; H114 12.53 15.36 18.11", "the path's end": "Al17 8.91 16.39 15.27; F31 11.78 13.03 16.03; F37 7.16 16.73 14.73; F79 10.55 17.01 14.81; F95 9.01 19.32 14.88; F99 9.48 14.75 15.92; F102 8.93 15.52 13.63; Al105 10.66 14.10 17.12; H106 8.71 17.02 16.69; C107 9.71 12.81 18.19; H108 9.00 13.30 18.88; H109 9.12 12.12 17.58; H110 10.38 12.20 18.81; C111 11.87 15.54 17.58; H112 12.37 15.95 16.70; H113 11.34 16.38 18.05; H114 12.64 15.21 18.28", "the deeper bound state": "Al17 8.79 16.23 15.21; F37 7.08 16.68 14.73; F79 10.43 16.99 14.78; F95 9.12 19.64 14.97; F99 8.65 17.58 16.40; F102 8.87 15.50 13.53; Al105 9.21 19.26 16.74; H106 8.87 14.97 16.11; C107 7.77 20.24 17.59; H108 7.82 20.19 18.68; H109 7.81 21.31 17.32; H110 6.78 19.87 17.30; C111 11.07 19.18 17.28; H112 11.16 19.18 18.37; H113 11.56 18.27 16.92; H114 11.66 20.02 16.91"}, "notes_on_the_results": {"doubts": ["The path's start lies 0.51 eV above the adsorbed complex. No path up to it was converged, so a higher saddle may lie there.", "In the adsorbed complex, from which the barrier counts, the gas is bonded to F31 and not to the reacting site. In r²SCAN+rVV10 0.51 eV of that value is its move from there to the path's start."]}, "run_times": ["search for a molecule's low forms with the learned potential OrbMol-v2, 2 runs (10 atoms): 14 to 18 s each on 8 vCPUs (AMD EPYC, Intel Xeon).", "search for the step's paths with the learned potential PET-MAD and D3(BJ) (114 atoms): 7,425 s on 16 vCPUs (AMD EPYC).", "r²SCAN+rVV10 relaxation in our DFT code, with the learned potential PET-MAD choosing the steps, 10 runs (104 to 114 atoms): 37 to 209 s each on 16 vCPUs (AMD EPYC, Intel Xeon).", "r²SCAN+rVV10 single point in our DFT code, with a search for lower electronic states, 13 runs (104 to 114 atoms): 44 to 139 s each on 16 vCPUs (AMD EPYC, Intel Xeon, Intel Xeon Platinum 8488C).", "r²SCAN+rVV10 relaxation of a molecule in our DFT code, with the learned potential PET-MAD choosing the steps, 3 runs (10 atoms): 21 to 29 s each on 8 vCPUs (AMD EPYC, Intel Xeon).", "r²SCAN+rVV10 single point of a molecule in our DFT code, with a search for lower electronic states, 5 runs (10 atoms): 26 to 62 s each on 8 vCPUs (AMD EPYC, Intel Xeon).", "r²SCAN+rVV10 search for saddles and their ends in our DFT code, with the learned potential PET-MAD choosing the steps (114 atoms): 939 s on 16 vCPUs (AMD EPYC).", "rev-vdW-DF2 single point of a molecule in our DFT code, with a search for lower electronic states, 4 runs (10 atoms): 21 to 37 s each on 8 vCPUs (AMD EPYC).", "RPBE single point of a molecule in our DFT code, with a search for lower electronic states, 4 runs (10 atoms): 12 to 24 s each on 8 vCPUs (AMD EPYC).", "HSE06-D3(BJ) single point of a molecule in our DFT code, with a search for lower electronic states, 4 runs (10 atoms): 26 to 53 s each on 8 vCPUs (AMD EPYC).", "ωB97M-V single point of a molecule in our DFT code, with a search for lower electronic states, 3 runs (10 atoms): 65 to 128 s each on 8 vCPUs (AMD EPYC).", "rev-vdW-DF2 single point in our DFT code, with a search for lower electronic states, 4 runs (104 to 114 atoms): 31 to 259 s each on 16 vCPUs (AMD EPYC, Intel Xeon).", "RPBE single point in our DFT code, with a search for lower electronic states, 4 runs (104 to 114 atoms): 21 to 176 s each on 16 vCPUs (AMD EPYC, Intel Xeon).", "HSE06-D3(BJ) single point in our DFT code, with a search for lower electronic states (104 atoms): 155 s on 16 vCPUs (AMD EPYC).", "ωB97M-V single point in our DFT code, with a search for lower electronic states (104 atoms): 1,062 s on 16 vCPUs (Intel Xeon).", "rev-vdW-DF2 single points on 4 structures in our DFT code, with a search for lower electronic states (114 atoms): 300 s on 16 vCPUs (Intel Xeon Platinum 8488C).", "RPBE single points on 4 structures in our DFT code, with a search for lower electronic states (114 atoms): 135 s on 16 vCPUs (Intel Xeon).", "HSE06-D3(BJ) single points on 4 structures in our DFT code, with a search for lower electronic states (114 atoms): 54 s on one H100.", "ωB97M-V single points on 4 structures in our DFT code, with a search for lower electronic states (114 atoms): 101 s on one H100.", "r²SCAN+rVV10 force constants by finite differences in our DFT code, 5 runs (104 to 114 atoms): 319 to 2,678 s each on 16 vCPUs (AMD EPYC, Intel Xeon).", "r²SCAN+rVV10 force constants by finite differences in our DFT code, 2 runs (10 atoms): 249 to 288 s each on 8 vCPUs (AMD EPYC).", "search for bound states with the learned potential PET-MAD and D3(BJ) (114 atoms): 303 s on 16 vCPUs (Intel Xeon).", "HSE06-D3(BJ) single point in our DFT code, with a search for lower electronic states, 2 runs (104 to 114 atoms): 16 to 24 s each on one H100.", "ωB97M-V single point in our DFT code, with a search for lower electronic states, 2 runs (104 to 114 atoms): 31 to 36 s each on one H100.", "HSE06-D3(BJ) single point in our DFT code, with a search for lower electronic states (104 atoms): 11 s on one H200.", "ωB97M-V single point in our DFT code, with a search for lower electronic states (104 atoms): 33 s on one H200.", "search for low forms with the learned potential PET-MAD and D3(BJ) (104 atoms): 1,391 s on 16 vCPUs (AMD EPYC).", "r²SCAN+rVV10 relaxation of a molecule in our DFT code, with the learned potential OrbMol-v2 choosing the steps, 2 runs (10 atoms): 28 to 42 s each on 16 vCPUs (AMD EPYC).", "a run of our DFT code that needed more memory (10 atoms): 49 s on 8 vCPUs (AMD EPYC).", "ωB97M-V single point of a molecule in our DFT code, with a search for lower electronic states (10 atoms): 19 s on one H200."]}